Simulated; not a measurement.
{"formula": "Ti5Si3", "space_group": "I4/mcm", "property": "shifts of the vibrations at Γ with pressure", "method": {"name": "harmonic modes at Γ, from force constants by displacements in r²SCAN, in cells with 2% less and more volume, with the shape and atoms relaxed, in the same magnetic order", "program": "The DFT code, with our own scripts for the modes and their slopes", "known_error": "In our only test on a metal, Sb, the slope was nearly twice the measured one, while in 14 insulators without moments, half of 62 measured slopes, all under 10 cm⁻¹ per GPa, were met within 0.4."}, "notes": ["A Grüneisen parameter is −d ln ν/d ln V, and a slope is that times the frequency over the bulk modulus, both at zero pressure and 0 K.", "In our tests, two codes' Grüneisen parameters differed by up to 0.15 for lines above 170 cm⁻¹, and mostly by up to 0.4 for those from 90 to 150, and none under 90 was compared. For a line near 90 cm⁻¹ that pressure softens fast, they were −5.9 and −4.4.", "In our tests on 20 non-magnetic metals in r²SCAN, 1.5 times the k-points along each axis changed the highest line's Grüneisen parameter by 3% or less in 18, and by 10 and 14% in the other two.", "The k-points can move a metal's low modes far: in our tests a denser mesh raised one by half in one metal, and made a large imaginary one real in another."], "caution": "Some of these results are doubtful; see the notes after them.", "structure": {"cell": {"a": 6.545, "c": 11.481}, "sites": [["Ti", "4c", 0, 0, 0], ["Ti", "16l", 0.1666, 0.6666, 0.1505], ["Si", "4a", 0, 0, 0.25], ["Si", "8h", 0.3706, 0.8706, 0]], "relaxed_in": "r²SCAN", "starting_structure": "a calculated one from the Alexandria database"}, "values": {"highest_mode_slope_cm-1_per_GPa": 3.7, "highest_mode_gruneisen_parameter": 1.13, "least_gruneisen_parameter_of_modes_from_50_cm-1": 0.6, "modes": [{"frequency_cm-1": 138, "symmetry": "B1u", "allowed_in": "neither Raman nor infrared", "gruneisen_parameter": 1.8, "slope_cm-1_per_GPa": 1.8, "kinetic_energy_and_motion": "Ti 77%, Si 23%"}, {"frequency_cm-1": 153, "symmetry": "Eg", "allowed_in": "Raman", "gruneisen_parameter": 0.6, "slope_cm-1_per_GPa": 0.7, "kinetic_energy_and_motion": "Ti 83%, Si 17%"}, {"frequency_cm-1": 173, "symmetry": "Eu", "allowed_in": "infrared", "gruneisen_parameter": 1.03, "slope_cm-1_per_GPa": 1.3, "kinetic_energy_and_motion": "Ti 71%, Si 29%"}, {"frequency_cm-1": 181, "symmetry": "A1u", "allowed_in": "neither Raman nor infrared", "gruneisen_parameter": 1.85, "slope_cm-1_per_GPa": 2.4, "kinetic_energy_and_motion": "Ti 100%"}, {"frequency_cm-1": 192, "symmetry": "A2g", "allowed_in": "neither Raman nor infrared", "gruneisen_parameter": 0.95, "slope_cm-1_per_GPa": 1.3, "kinetic_energy_and_motion": "Ti 72%, Si 28%"}, {"frequency_cm-1": 192, "symmetry": "A1g", "allowed_in": "Raman", "gruneisen_parameter": 1.73, "slope_cm-1_per_GPa": 2.4, "kinetic_energy_and_motion": "Ti 94%"}, {"frequency_cm-1": 195, "symmetry": "B2g", "allowed_in": "Raman", "gruneisen_parameter": 1.33, "slope_cm-1_per_GPa": 1.9, "kinetic_energy_and_motion": "Ti 98%"}, {"frequency_cm-1": 196, "symmetry": "Eu", "allowed_in": "infrared", "gruneisen_parameter": 1.58, "slope_cm-1_per_GPa": 2.2, "kinetic_energy_and_motion": "Ti 88%"}, {"frequency_cm-1": 211, "symmetry": "Eg", "allowed_in": "Raman", "gruneisen_parameter": 1.64, "slope_cm-1_per_GPa": 2.5, "kinetic_energy_and_motion": "Ti 91%"}, {"frequency_cm-1": 212, "symmetry": "A2u", "allowed_in": "infrared", "gruneisen_parameter": 0.95, "slope_cm-1_per_GPa": 1.4, "kinetic_energy_and_motion": "Ti 83%, Si 17%"}, {"frequency_cm-1": 231, "symmetry": "A1u", "allowed_in": "neither Raman nor infrared", "gruneisen_parameter": 2.25, "slope_cm-1_per_GPa": 3.7, "kinetic_energy_and_motion": "Ti 100%"}, {"frequency_cm-1": 234, "symmetry": "A2u", "allowed_in": "infrared", "gruneisen_parameter": 1.26, "slope_cm-1_per_GPa": 2.1, "kinetic_energy_and_motion": "Ti 92%"}, {"frequency_cm-1": 236, "symmetry": "B2u", "allowed_in": "neither Raman nor infrared", "gruneisen_parameter": 1.83, "slope_cm-1_per_GPa": 3.1, "kinetic_energy_and_motion": "Ti 100%"}, {"frequency_cm-1": 238, "symmetry": "B1g", "allowed_in": "Raman", "gruneisen_parameter": 1.42, "slope_cm-1_per_GPa": 2.4, "kinetic_energy_and_motion": "Ti 95%"}, {"frequency_cm-1": 240, "symmetry": "B1u", "allowed_in": "neither Raman nor infrared", "gruneisen_parameter": 1.68, "slope_cm-1_per_GPa": 2.9, "kinetic_energy_and_motion": "Ti 96%"}, {"frequency_cm-1": 243, "symmetry": "Eg", "allowed_in": "Raman", "gruneisen_parameter": 1.8, "slope_cm-1_per_GPa": 3.1, "kinetic_energy_and_motion": "Ti 63%, Si 37%"}, {"frequency_cm-1": 260, "symmetry": "Eu", "allowed_in": "infrared", "gruneisen_parameter": 1.25, "slope_cm-1_per_GPa": 2.3, "kinetic_energy_and_motion": "Ti 82%, Si 18%"}, {"frequency_cm-1": 274, "symmetry": "Eu", "allowed_in": "infrared", "gruneisen_parameter": 1.1, "slope_cm-1_per_GPa": 2.2, "kinetic_energy_and_motion": "Ti 83%, Si 17%"}, {"frequency_cm-1": 275, "symmetry": "B2g", "allowed_in": "Raman", "gruneisen_parameter": 1.93, "slope_cm-1_per_GPa": 3.8, "kinetic_energy_and_motion": "Ti 97%"}, {"frequency_cm-1": 279, "symmetry": "A2u", "allowed_in": "infrared", "gruneisen_parameter": 2.19, "slope_cm-1_per_GPa": 4.4, "kinetic_energy_and_motion": "Si 77%, Ti 23%; stretches Ti–Si"}, {"frequency_cm-1": 281, "symmetry": "A2g", "allowed_in": "neither Raman nor infrared", "gruneisen_parameter": 1.67, "slope_cm-1_per_GPa": 3.4, "kinetic_energy_and_motion": "Si 78%, Ti 22%; stretches Ti–Si"}, {"frequency_cm-1": 292, "symmetry": "A1g", "allowed_in": "Raman", "gruneisen_parameter": 1.81, "slope_cm-1_per_GPa": 3.8, "kinetic_energy_and_motion": "Ti 98%"}, {"frequency_cm-1": 325, "symmetry": "Eu", "allowed_in": "infrared", "gruneisen_parameter": 1.9, "slope_cm-1_per_GPa": 4.4, "kinetic_energy_and_motion": "Si 69%, Ti 31%; stretches Ti–Si"}, {"frequency_cm-1": 338, "symmetry": "Eg", "allowed_in": "Raman", "gruneisen_parameter": 1.87, "slope_cm-1_per_GPa": 4.5, "kinetic_energy_and_motion": "Si 54%, Ti 46%; stretches Ti–Si"}, {"frequency_cm-1": 356, "symmetry": "Eg", "allowed_in": "Raman", "gruneisen_parameter": 1.21, "slope_cm-1_per_GPa": 3.1, "kinetic_energy_and_motion": "Si 83%, Ti 17%; stretches Ti–Si"}, {"frequency_cm-1": 362, "symmetry": "Eu", "allowed_in": "infrared", "gruneisen_parameter": 1.24, "slope_cm-1_per_GPa": 3.2, "kinetic_energy_and_motion": "Si 66%, Ti 34%; stretches Ti–Si"}, {"frequency_cm-1": 365, "symmetry": "B1g", "allowed_in": "Raman", "gruneisen_parameter": 1.16, "slope_cm-1_per_GPa": 3.0, "kinetic_energy_and_motion": "Si 95%; stretches Ti–Si"}, {"frequency_cm-1": 370, "symmetry": "A2g", "allowed_in": "neither Raman nor infrared", "gruneisen_parameter": 1.13, "slope_cm-1_per_GPa": 3.0, "kinetic_energy_and_motion": "Si 93%; stretches Ti–Si"}, {"frequency_cm-1": 374, "symmetry": "B1u", "allowed_in": "neither Raman nor infrared", "gruneisen_parameter": 1.34, "slope_cm-1_per_GPa": 3.6, "kinetic_energy_and_motion": "Si 74%, Ti 26%; stretches Ti–Si"}, {"frequency_cm-1": 376, "symmetry": "A2u", "allowed_in": "infrared", "gruneisen_parameter": 1.27, "slope_cm-1_per_GPa": 3.4, "kinetic_energy_and_motion": "Si 72%, Ti 28%; stretches Ti–Si"}, {"frequency_cm-1": 409, "symmetry": "Eu", "allowed_in": "infrared", "gruneisen_parameter": 1.42, "slope_cm-1_per_GPa": 4.2, "kinetic_energy_and_motion": "Si 63%, Ti 37%; stretches Ti–Si"}, {"frequency_cm-1": 444, "symmetry": "A1g", "allowed_in": "Raman", "gruneisen_parameter": 1.14, "slope_cm-1_per_GPa": 3.6, "kinetic_energy_and_motion": "Si 92%; stretches Ti–Si"}, {"frequency_cm-1": 455, "symmetry": "B2g", "allowed_in": "Raman", "gruneisen_parameter": 1.13, "slope_cm-1_per_GPa": 3.7, "kinetic_energy_and_motion": "Si 94%; stretches Ti–Si"}], "bulk_modulus_GPa": 139, "percent_change_of_axes_for_1_percent_of_volume": {"a": 0.27, "c": 0.47}}, "measured": ["Measured on Ti5Si3 (P63/mcm): bulk modulus 140 GPa (single crystal, Hill average of elastic constants measured by resonance)."], "ground_state": {"method": "r²SCAN", "program": "dft", "energy_above_hull_meV_per_atom": 47, "magnetic_order": "antiferromagnetic"}, "notes_on_the_results": {"notes": ["If it's really a metal, free electrons largely hide the infrared lines.", "A separate calculation of its harmonic spectrum, by frozen waves, found no imaginary mode at its own wavevectors.", "The remaining notes are on the crystal's structure and ground state.", "The crystal lies 47 meV per atom above another structure of this formula, a measured one (COD 1541130) in space group P6_3/mcm.", "DFT often gives a metal weak moments that the real one lacks, so this one's may not be real."]}, "run_times": {"this_property": ["r²SCAN relaxation in a fixed cell, 5 runs (32 atoms, 192 k-points, spin-polarised): from 43 s (1 step) to 90 s (3 steps) on 16 vCPUs (AMD EPYC), summing to 5.5 min.", "r²SCAN finite-difference Γ-point phonons with their ground state, 3 runs (32 atoms, 192 k-points, spin-polarised): 48 to 77 min each on 16 vCPUs (Intel Xeon), summing to 3.0 h.", "Together these used 50 vCPU-hours."]}}